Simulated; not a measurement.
{"material": "amorphous Al₅₆Nb₄₄ oxide", "nominal_atomic_percent": {"Al": 19.05, "Nb": 14.97, "O": 65.99}, "how_its_cells_were_made": "The learned potential PET-MAD-S 1.6 cooled 6 melts of about 100 atoms (starting temperature 3100 to 4000 K) at 67 to 87 K/ps, with its pressure corrected to DFT's, to 45% of their starting temperature, and then to 300 K in a few ps. VASP, in r²SCAN+rVV10 without spin, then relaxed each glass's atoms and volume at 0 K. Springs kept the hot anions from pairing. So fast a quench leaves more disorder than a real glass has, and the composition may really crystallise or unmix.", "cell": "Number 3 of 6. One cell's values scatter about the glass's.", "atoms_in_the_cell": {"Al": 19, "Nb": 15, "O": 66}, "structure": {"method": "A learned potential's quench, last relaxed in r²SCAN+rVV10 by our DFT code.", "cubic_cell_side_angstrom": 10.811, "positions_angstrom": {"Al": [[10.81, 5.84, 6.35], [6.97, 1.95, 8.43], [3.97, 9.77, 8.69], [6.82, 10.32, 10.36], [5.73, 5.13, 4.46], [9.11, 4.35, 7.61], [8.32, 9.71, 8.15], [9.78, 1.61, 4.17], [8.64, 4.84, 4.31], [2.64, 5.05, 5.1], [0.98, 9.4, 8.37], [2.19, 1.07, 9.48], [7.32, 2.44, 5.7], [7.03, 7.49, 3.65], [10.3, 7.32, 9.15], [1.34, 4.03, 8.03], [1.93, 5.78, 2.29], [8.1, 10.12, 5.3], [9.89, 7.85, 4.28]], "Nb": [[9.77, 3.98, 1.81], [3.75, 5.9, 8.16], [9.95, 0.74, 0.31], [5.09, 5.75, 1.16], [2.34, 8.08, 5.3], [2.59, 8.26, 0.03], [1.31, 10.41, 2.55], [5.02, 2.21, 0.5], [5.77, 7.63, 9.62], [3.37, 2.48, 3.86], [4.17, 2.29, 7.5], [5.74, 8.39, 6.1], [7.6, 4.63, 10.22], [10.24, 1.41, 7.44], [9.23, 8.42, 1.27]], "O": [[10.78, 9.82, 1.06], [4.04, 8.63, 4.95], [9.98, 8.92, 8.38], [7.66, 2.85, 9.81], [2.16, 5.36, 8.88], [8.5, 6.71, 4.37], [1.78, 7.04, 1.07], [4.63, 2.52, 2.4], [9.24, 2.24, 1.2], [4.17, 4.25, 7.34], [9.52, 0.94, 9.36], [6.77, 6.45, 0.04], [1.46, 9.21, 3.93], [7.61, 8.12, 2.1], [6.15, 0.82, 0.58], [7.38, 8.63, 9.39], [3.69, 1.91, 5.64], [10.53, 3.33, 8.14], [4.88, 9.53, 7.23], [2.61, 9.62, 1.32], [5.96, 4.07, 0.62], [2.0, 3.65, 3.97], [8.45, 5.06, 2.48], [3.43, 1.62, 10.76], [0.91, 1.22, 10.77], [2.36, 9.97, 9.56], [3.65, 0.66, 8.28], [9.01, 0.08, 6.9], [9.35, 4.66, 0.01], [9.43, 9.48, 4.46], [1.9, 8.94, 6.89], [2.51, 0.94, 3.14], [3.69, 7.89, 9.05], [1.36, 4.69, 6.36], [1.12, 7.92, 9.48], [7.78, 5.14, 8.47], [0.89, 0.41, 8.09], [3.48, 5.09, 1.68], [0.27, 7.25, 5.43], [8.07, 1.13, 4.73], [8.4, 10.17, 0.47], [5.32, 2.47, 9.12], [6.68, 9.11, 4.48], [10.7, 1.7, 5.68], [8.3, 2.7, 7.21], [6.02, 6.68, 5.2], [5.94, 6.04, 2.87], [0.64, 4.67, 1.94], [7.5, 9.04, 6.7], [2.34, 2.65, 8.42], [9.58, 3.31, 3.74], [10.32, 7.67, 2.57], [10.3, 5.95, 8.04], [4.23, 4.36, 4.63], [5.67, 7.08, 7.78], [9.45, 7.3, 10.66], [7.18, 0.23, 8.79], [2.25, 6.36, 3.92], [5.19, 9.54, 10.04], [10.63, 0.76, 2.9], [4.77, 5.64, 9.73], [3.14, 6.5, 6.31], [4.44, 7.49, 0.61], [9.43, 4.85, 5.93], [7.07, 4.0, 4.82], [6.03, 1.92, 6.78]]}}, "density": {"method": "The volume that VASP's r²SCAN+rVV10 gave after the learned potential's quench.", "known_error": "It was 4% from the measured density (root mean square) in 45 oxide glasses and dense films.", "g_per_cm3": 3.89}, "thermal_conductivity": {"method": "Calculated by the harmonic theory of Allen and Feldman, in r²SCAN+rVV10 without spin, by our plane-wave PAW DFT code. That relaxed the cell's atoms again at its volume, to 0.003 eV/Å, and found its force constants by perturbation theory, at 500 eV and Γ. They were interpolated to 4×4×4 wavevectors, with the long-ranged forces of the Born charges. A mode's diffusivity sums its couplings to the others by the heat flux, and we gave that sum's delta function a Gaussian's standard deviation of 1.3 meV, which is four spacings of the lower half of the modes. The modes have Bose–Einstein statistics, and the structure is frozen at every temperature. Anharmonicity, the long free paths of sound waves, any electrons' heat and a film's interfaces are left out.", "known_error": "It usually reads low, and it failed its check on films. For about 55 bulk oxide glasses at room temperature, it gave a median 0.8 of the measured value, and 0.65 to 1.1 for eight in ten. About a quarter of those were measured as diffusivities, which we multiplied by our own heat capacities. For 19 oxide and nitride films the median was 0.8 too, but that range was 0.5 to 1.6, and it predicted the changes between one laboratory's films no better than assuming none. In–Zn and In–Ga–Zn oxides read 0.45 to 0.75, and no oxide of Hf or Zr could be checked. Other temperatures are nearly unchecked, and the cold values can be much lower still, as Si₃N₄'s was at 100 K.", "at_300_k_w_per_m_k": 0.956, "along_x_y_and_z_at_300_k_w_per_m_k": [0.945, 0.996, 0.926], "by_temperature_w_per_m_k": {"100 K": 0.422, "150 K": 0.618, "200 K": 0.765, "250 K": 0.875, "300 K": 0.956, "400 K": 1.06, "500 K": 1.12, "600 K": 1.16}}, "dielectric_response": {"method": "Perturbation theory in r²SCAN+rVV10 by our DFT code, on a shifted 2×2×2 mesh, with the ions' part from the harmonic modes at Γ. One soft mode can dominate that part in a cell.", "known_error": "These weren't themselves checked against measurements. In 356 oxide cells both constants were a median 2% above those of a method in VASP, whose static constant erred by about 25% against measured oxides. That one was 1.6 to 1.8 times too high for five of nine films with much La or Zr, and only 0.4 to 0.6 of the four highest measured constants, those of Nb₂O₅, SrTa₂O₆, LaLuO₃ and a bismuth borate.", "electronic_dielectric_constant": 3.69, "static_dielectric_constant": 13.2, "mean_born_charges_e": {"Al": 3.11, "Nb": 5.53, "O": -2.15}}, "run_times": ["r²SCAN+rVV10 relaxation, perturbation theory with a field and Allen–Feldman sums in our DFT code (100 atoms): 505 s on 16 vCPUs (AMD EPYC)."]}